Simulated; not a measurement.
{"formula": "PbInI3", "space_group": "R-3", "property": "orbital make-up of the electronic states", "method": {"name": "r²SCAN+rVV10, with Löwdin's projections of the states", "program": "our DFT code", "known_error": "In our tests on 61 crystals, our DFT code and VASP agreed within 0.05 eV on a centre and 1 point on a share nine times in ten, but another choice of orbitals often changes a share by 10 to 60% of itself, and typically moves a centre by 0.1 eV, or by 0.3 for an early metal's d and 0.7 for a metal's p."}, "notes": ["Our DFT code projects the states on free atoms' orbitals, made orthogonal by Löwdin's method, and our own script averages over energy, so counts and shares are approximate.", "A shell's centre is the mean energy of the middle 80% of its filled states, over all its element's atoms, and its marks are the means around their 10% and 90% points. Its count includes its share of the bonds, so a formally empty shell has one too.", "Energies are from the valence-band top, and states are counted down to −17 eV. A shell may have gaps between its marks, so its centre is a mean and needn't be a level. Weight in a distant band can pull a mark far out, and the centre too.", "The shares of the highest filled and the lowest empty state are means over any states that are degenerate with them. Those within 0.3 eV can differ, since a flatter band nearby can outweigh that state.", "The rest of the states lies in shells that aren't named, such as most elements' outer s, or in no orbital, as between the atoms.", "These states are calculated without spin–orbit coupling, which would split I 5p, In 5p and Pb 6p.", "The remaining notes are on the crystal's structure and ground state.", "Without spin–orbit coupling, the gap in r²SCAN+rVV10 of a compound of Pb, Bi or Po can be far wider than the real one, as it is in PbTe and Bi₂Te₃.", "With spin–orbit coupling a gap in r²SCAN+rVV10 is usually too narrow, so it needn't be nearer the real one than the gap without."], "caution": "The crystal's structure or ground state is in some doubt; see the notes after the results.", "structure": {"cell": {"a": 8.085, "c": 23.664}, "sites": [["Pb", "6c", 0, 0, 0.1642], ["In", "6c", 0, 0, 0.3453], ["I", "18f", 0.0042, 0.3575, 0.4198]], "relaxed_in": "r²SCAN+rVV10", "starting_structure": "a calculated one, made by putting other elements into a structure from the Materials Project or the Crystallography Open Database and relaxing it with the learned potential PET-OMat"}, "values": {"filled_shells": {"Pb 6s": {"electrons_per_atom": 2.0, "centre_eV": -7.84, "lower_mark_eV": -9.5, "upper_mark_eV": -2.5}, "Pb 6p": {"electrons_per_atom": 1.6, "centre_eV": null, "lower_mark_eV": null, "upper_mark_eV": -2.1}, "In 5s": {"electrons_per_atom": 1.9, "centre_eV": -3.15, "lower_mark_eV": -4.9, "upper_mark_eV": -0.6}, "In 5p": {"electrons_per_atom": 1.0, "centre_eV": null, "lower_mark_eV": null, "upper_mark_eV": -2.0}, "I 5p": {"electrons_per_atom": 5.3, "centre_eV": -2.43, "lower_mark_eV": -4.0, "upper_mark_eV": -1.3}}, "shares_within_0.3_eV_of_the_valence_band_top_percent": {"I 5p": 58, "In 5s": 31, "Pb 6s": 7, "Pb 6p": 2, "the rest": 2}, "shares_within_0.3_eV_of_the_conduction_band_bottom_percent": {"Pb 6p": 47, "In 5p": 33, "I 5p": 7, "the rest": 13}, "shares_of_the_highest_filled_state_percent": {"I 5p": 60, "In 5s": 31, "Pb 6s": 8, "the rest": 1}, "shares_of_the_lowest_empty_state_percent": {"Pb 6p": 45, "In 5p": 36, "I 5p": 5, "the rest": 14}}, "ground_state": {"method": "r²SCAN+rVV10", "program": "our DFT code", "energy_above_hull_meV_per_atom": 55, "magnetic_order": "none"}, "notes_on_the_results": {"notes": ["Part of Pb 6p lies far down, among the s bands, which pull its lower mark down to −11.9 eV, and can pull its centre too, which comes out at −4.09 eV, so neither is given as a value.", "Part of In 5p lies far down, among the s bands, which pull its lower mark down to −12.7 eV, and can pull its centre too, which comes out at −4.30 eV, so neither is given as a value.", "The remaining notes are on the crystal's structure and ground state.", "Another structure of this formula, one built by analogy in space group Cmcm, lies 42 meV per atom below the crystal."]}, "run_times": {"this_property": ["Our DFT code, r²SCAN+rVV10 single point with density of states (10 atoms, 4×4×4 k-mesh, 9×9×9 k-mesh for the density of states): 35 s on 16 vCPUs (AMD EPYC)."]}}